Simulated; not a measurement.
{"formula": "BaCo3V2O8(OH)2", "space_group": "R-3m", "property": "magnetic ordering temperature, exchange couplings and magnons", "method": {"name": "r²SCAN+U (U = 2.3 eV on Co and 1 eV on V) fit to collinear orders' energies, with a classical Monte Carlo", "program": "The DFT code and UppASD 6.0.2", "known_error": "On oxides and fluorides with a U it was mostly too low, and came within a quarter of the measured ordering temperature for 7 of 9 in our first test but only 1 of 11 in a second, where it gave 0.1 to 2 times the measured one, and it was far too high for a ferromagnetic iodide."}, "notes": ["These values belong to the calculated collinear order, which may well not be the real one, and another order would have others.", "The couplings are from the energies of collinear orders, with the relaxed crystal held. 11 runs were made, in cells of up to 36 atoms. The k-meshes have 24 to 50 points.", "The model leaves out anisotropy, which can hold a collinear order against a small gain.", "The Curie–Weiss temperature is much rougher than an ordering temperature, and can have the wrong sign where couplings compete.", "A coupling's neighbours are the number of such pairs that an atom of its first site has, on average.", "With the same couplings, quantum spins S would have mean-field and Curie–Weiss temperatures (S + 1)/S times as large as these classical ones.", "With a U the couplings and magnons may still be too strong. Classical spins order too low, which can hide that in the temperature.", "The remaining notes are on the crystal's structure and ground state.", "In our tests on oxides, the gap in r²SCAN with a U missed measured ones by 0.5 eV on average, and was about as often too wide as too narrow.", "r²SCAN+U can choose the wrong magnetic order, or give one to a crystal that really has none."], "caution": "Some of these results are doubtful; see the notes after them.", "structure": {"cell": {"a": 5.911, "c": 21.1}, "sites": [["Ba", "3a", 0, 0, 0], ["Co", "9d", 0.5, 0, 0.5], ["V", "6c", 0, 0, 0.4134], ["O", "6c", 0, 0, 0.2126], ["O", "6c", 0, 0, 0.3345], ["O", "18h", 0.162, 0.838, 0.5612], ["H", "6c", 0, 0, 0.2596]], "relaxed_in": "r²SCAN+U (U = 2.3 eV on Co and 1 eV on V)", "starting_structure": "a measured one from the Crystallography Open Database"}, "values": {"neel_temperature_K": null, "mean_field_temperature_K": null, "curie_weiss_temperature_K": -10, "model_keeps_the_order": false, "magnon_bandwidth_meV": null, "mean_spins_with_what_they_induce_μB": {"Co": 3.0}, "chief_couplings": [{"pair": "Co–Co", "distance_Å": 2.96, "neighbours": 4, "spins": "67% opposed", "J_meV": -0.79}, {"pair": "Co–Co", "distance_Å": 5.12, "neighbours": 4, "spins": "33% opposed", "J_meV": 0.19}, {"pair": "Co–Co", "distance_Å": 5.91, "neighbours": 4, "spins": "67% opposed", "J_meV": -0.16}, {"pair": "Co–Co", "distance_Å": 5.91, "neighbours": 2, "spins": "67% opposed", "J_meV": 0.15}, {"pair": "Co–Co", "distance_Å": 7.24, "neighbours": 4, "spins": "33% opposed", "J_meV": 0.01}]}, "ground_state": {"method": "r²SCAN+U", "program": "dft", "energy_above_hull_meV_per_atom": 0, "magnetic_order": "antiferromagnetic"}, "notes_on_the_results": {"notes": ["Some of its fitted couplings may be false, so none of these values can be relied on.", "They are fitted to E = −Σ J e·e over pairs of unit vectors, so a positive J favours parallel spins. There are 5 couplings, out to 7.2 Å, which take in those of longer bonds. The fit misses the energies by 0.01 meV per spin, where those energies span 2.1 meV per spin.", "All of one atom's couplings add up to: Co +1.44 meV. In such a sum each counts as positive where it favours this order. In the model, parallel spins lie 2.1 meV per spin above this order, with the structure held.", "Cooled in UppASD, the model ends in a spiral or canted state, 0.55 meV per spin below this order. That gain is 43.2% of the cooled state's energy. In that state the Co–Co pairs at 2.96 Å that are parallel in this order have a mean cosine of −0.50, and the Co–Co pairs at 2.96 Å that are opposed in this order have a mean cosine of −0.50.", "In a classical Monte Carlo (UppASD) the cooled state orders at 3.7 K, against 9.8 K in mean field. Since that state isn't the collinear order that was calculated, neither of its temperatures is given as a value. In one direction its order has next to no stiffness, since its layers or chains are hardly coupled or since couplings cancel, and a lone layer or chain of such spins never quite orders. So the Monte Carlo's figure is only an estimate: the temperature at which the order spreads across the finite sample that was simulated, or across one of its layers. Whether and where the real crystal orders would depend on its anisotropy and on quantum fluctuations, which are left out.", "The fit has strong couplings of opposite signs at about 5.9 Å. They may stand in for a longer bond that it lacks, in which case its ordering temperature and magnons may be far off."]}, "run_times": {"this_property": ["r²SCAN+U single point, 7 runs (36 atoms, spin-polarised): from 38 s to 75 s (both of those: 24 k-points) on 16 vCPUs (AMD EPYC), summing to 7.0 min.", "r²SCAN+U single point, 4 runs (spin-polarised): from 64 s (18 atoms, 50 k-points) to 2.2 min (36 atoms, 25 k-points) on 4 vCPUs (AMD EPYC), summing to 6.6 min.", "UppASD, classical Heisenberg Monte Carlo temperature scan with the model's ground state (6 spins and 54 couplings per cell, supercells of some thousands of spins): 43 s on 16 vCPUs (AMD EPYC).", "Together these used 2.5 vCPU-hours."]}}